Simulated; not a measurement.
{"formula": "La5InGe2", "space_group": "I4/mcm", "property": "magnetic moments under pressure", "method": {"name": "r²SCAN, from cells of slightly less and more volume with the shape and atoms relaxed, at 0 K", "program": "dft", "known_error": "In our tests of r²SCAN on three strongly magnetic metals, the net moment's fall with pressure was within 12% of the measured one in two of them, but three times too small in YFe₂, and in 29 crystals whose d ln m/d ln V was 1 or more, another meta-GGA found no magnetic order in half, and typically differed by a factor of two in the rest."}, "caution": "The crystal's structure or ground state is in some doubt; see the notes after the results.", "structure": {"cell": {"a": 8.364, "c": 14.584}, "sites": [["La", "4c", 0, 0, 0], ["La", "16l", 0.1611, 0.6611, 0.1393], ["In", "4a", 0, 0, 0.25], ["Ge", "8h", 0.3549, 0.8549, 0]], "relaxed_in": "r²SCAN", "starting_structure": "a calculated one from the Alexandria database"}, "values": {"log_moment_slope_with_log_volume": 1.41, "hydrostatic_bulk_modulus_GPa": 36.3}, "ground_state": {"method": "r²SCAN", "program": "dft", "energy_above_hull_meV_per_atom": 21, "magnetic_order": "ferromagnetic", "kind_of_order_is_decided_in_this_method": false}, "notes_on_the_results": {"notes": ["With 2% less and more volume (steps of 0.02 in ln V), and the shape and atoms relaxed, in the same magnetic order, the pressure changes by +0.70 and −0.76 GPa, which is a bulk modulus of 36.3 GPa. Each 1% of volume changes a by 0.32% and c by 0.37%.", "The integral of the spin density's size, which is 0.27 μB per atom, changes by −3.02% when squeezed and by +2.62% when stretched, so d ln m/d ln V is 1.41. The net moment changes by −0.038 and +0.030 μB per formula unit.", "The remaining notes are on the crystal's structure and ground state.", "DFT often gives a metal weak moments that the real one lacks, so this one's may not be real."]}, "run_times": {"this_property": ["r²SCAN relaxation in a fixed cell, 5 runs (16 atoms, 200 k-points, spin-polarised): from 76 s (2 steps) to 4.5 min (5 steps) on 16 vCPUs (Intel Xeon), summing to 13 min."]}}